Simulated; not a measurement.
{"fragment": "Zn(C2H5)Cl", "formula": "ZnC2H5Cl", "face": "Cu(111)", "about": "Part of a network of reactions for the thermal atomic layer deposition of Cu on itself. The slab was cut from the crystal at rev-vdW-DF2's lattice (a = 3.608 Å), and is 6.2 Å thick, with its lowest 50% of atoms held. In rev-vdW-DF2's tests of this slab with Cl, CO and an adatom, a finer k-mesh than the energies' moved an energy of adsorption by up to 0.02 eV (1.4%), a wider cell (where the site was the same) by 0.03 eV (2.2%), and more held layers by 0.04 eV (3.0%), where the percentages are of those energies' mean size.", "method": "Plane-wave PAW DFT. rev-vdW-DF2 made the structures and vibrations, from starts that learned potentials proposed, and r²SCAN+rVV10, optB88-vdW and RPBE are single points on those structures. optB88-vdW is close kin to rev-vdW-DF2, so their agreement shows little, and RPBE has no dispersion, so it binds large fragments too weakly. A star marks what is adsorbed. Each fragment is alone in its cell on a clean face, where a film that grows is crowded and rough. Energies are electronic, with no zero-point energy unless they say so. The slab is Cu64, with its lowest 32 atoms held, in a cell of 0.90 nm² by 25 Å, with a dipole correction. Its k-mesh is 2×2 shifted for structures and 4×4 shifted for energies, which are extrapolated from a Gaussian smearing of 0.2 eV. Each energy had a search for lower electronic states. rev-vdW-DF2's also tested for a magnet, and the other methods have spin only where it found one. Free molecules and solids were relaxed in rev-vdW-DF2 too, in cells and meshes of their own, and each method has one cutoff for them and the slab. Atoms count as bonded within 1.22 times the sum of their covalent radii plus 0.1 Å, and hollows of different stacking aren't told apart. Wavenumbers are with the slab held still, so by the reduced mass the stretch of a bond to one of its atoms is too low, by up to about half where that atom is much the lighter.", "search": "The learned potential PET-MAD relaxed 112 starts, which were made by docking it at random sites. Another learned potential relaxed 144 more starts. DFT relaxed 2 of the proposed structures.", "known_errors": ["Against 9 binding energies of H, O and small molecules on Ru, Rh and Ir, derived from measurements, the mean absolute error was 0.33 eV (29% of the mean size) in rev-vdW-DF2, 0.49 (43%) in r²SCAN+rVV10, 0.33 (29%) in optB88-vdW and 0.29 (25%) in RPBE. In rev-vdW-DF2, all of them were too strong. RPBE's error is mostly that of NH₃ and two alkanes, which it binds too weakly or not at all. In rev-vdW-DF2, 7 differences between them of over 0.2 eV (0.61 on average) were 25% off, and 100% had the right sign. So rev-vdW-DF2 missed our pass mark (0.2 eV and 25%, with differences under 50% off and 85% right in sign). Trends between faces are barely tested. No measured case had a halogen, a precursor or a large ligand, or was on Mo or a compound.", "In all 26 whole reactions that were checked against tabulated enthalpies (of metal halides, carbonyls and RuO₄), all four methods put the way from the gaseous precursor to the film too far uphill, by a mean 1.6 to 1.9 eV a molecule (47% to 57% of the mean size). Their spread doesn't show this error, and how it's shared among the steps is unknown.", "A random 75 early fragments were searched again, about three times as hard and from another seed. In rev-vdW-DF2 that found a state over 0.1 eV lower (3% of a mean formation energy) in 6 of them, by at most 0.8 eV. The larger ones among them had had about 50 to 65 starts on PET-MAD, where later ones have 112."], "first_starts_that_became_something_else_on_PET-MAD": {"Zn(C2H5)* + Cl*": 110, "ZnCl* + C2H5*": 2}, "outcome": "No minimum was found in which it stays whole. In rev-vdW-DF2 the lowest of its starts relaxed to Zn(C2H5)* + Cl*.", "run_times": ["a search for a fragment's poses with the learned potential PET-MAD (73 atoms): 749 s on 16 vCPUs (Intel Xeon).", "relaxations with a learned potential, and not DFT (73 atoms): 24 s on one shared H100.", "rev-vdW-DF2 relaxation of a slab, 3 runs (64 to 73 atoms): 33 to 607 s each on 16 vCPUs (AMD EPYC).", "rev-vdW-DF2 single point on a slab, with a search for lower electronic states, 2 runs (64 atoms): 22 to 346 s each on 16 vCPUs (AMD EPYC).", "r²SCAN+rVV10 single point on a slab, with a search for lower electronic states (64 atoms): 210 s on 16 vCPUs (AMD EPYC).", "optB88-vdW single point on a slab, with a search for lower electronic states (64 atoms): 73 s on 16 vCPUs (Intel Xeon).", "RPBE single point on a slab, with a search for lower electronic states (64 atoms): 50 s on 16 vCPUs (AMD EPYC)."]}